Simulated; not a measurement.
{"formula": "Ti4InGaN2", "space_group": "P-6m2", "property": "surface energy and work function", "of": {"face": "(0 0 0 1)", "termination": "half a plane of In, with Ti at 2.40 Å beneath it as cut"}, "method": {"name": "r²SCAN on a slab", "program": "dft", "known_error": "In our r²SCAN tests, work functions were 0.2 eV too low on average and up to 0.7 (37 faces of 16 crystals), and five elements' mean surface energies within 21% of measurement; compounds' are untested."}, "notes": ["The surface stress is rough: in our test on one face of a metal, it went from 0.8 to 1.9 N/m with the mesh and the thickness.", "The cut leaves half of one plane on each side, and a face that ends in a whole plane can have very different values.", "The cut breaks 37.6 Ti–In (2.97 Å) and 25.1 In–In (3.03 Å) bonds per nm², for the two new faces together.", "The slab is bare and stoichiometric. A learned potential (PET-OMat) chose its cut and starting positions, from which r²SCAN relaxed it. A reconstruction may have been missed, and no other thickness was tried."], "structure": {"cell": {"a": 3.033, "c": 13.642}, "sites": [["Ti", "2g", 0, 0, 0.3426], ["Ti", "2h", "1/3", "2/3", 0.176], ["In", "1a", 0, 0, 0], ["Ga", "1d", "1/3", "2/3", 0.5], ["N", "2i", "2/3", "1/3", 0.2587]], "relaxed_in": "r²SCAN", "starting_structure": "a calculated one from the Open Quantum Materials Database", "slab": {"atoms": 16, "thickness_A": 13.6, "surface_cell": {"a": 3.03, "b": 5.25, "gamma": 90.0}}}, "values": {"surface_energy_J_per_m2": 1.79, "work_function_eV": 4.48, "tensile_surface_stress_averaged_over_directions_N_per_m": 3.7, "outer_atoms_move_out_from_slab_middle_A": {"In": -0.03}}, "ground_state": {"method": "r²SCAN", "program": "dft", "energy_above_hull_meV_per_atom": 4, "magnetic_order": "none"}, "notes_on_the_results": {"notes": ["Another cut of this face gives 1.93 J/m², as the mean of its two sides."]}, "run_times": {"this_property": ["The learned potential PET-OMat, first guess at the structure, which DFT may not use (8 atoms): 9 s on 4 vCPUs (AMD EPYC).", "The learned potential PET-OMat, screening and relaxations of candidate slabs, 3 runs (at most 112 atoms): from 72 s (1 face) to 3.6 min (13 faces) on 16 vCPUs (AMD EPYC), summing to 6.2 min.", "r²SCAN relaxation in a fixed cell (8 atoms, 144 k-points, cell with vacuum, 4 steps): 26 s on 4 vCPUs (Intel Xeon).", "r²SCAN relaxation in a fixed cell, 4 runs (cell with vacuum): from 12 s (16 atoms, 84 k-points, 4 steps) to 1.8 min (32 atoms, 36 k-points, 6 steps) on 16 vCPUs, summing to 4.9 min.", "r²SCAN single point, 4 runs (8 atoms): from 36 s (1,620 k-points) to 6.1 min (1,872 k-points) on 4 vCPUs (Intel Xeon), summing to 12 min.", "r²SCAN single point, 5 runs: from 26 s (16 atoms, 990 k-points) to 2.0 min (32 atoms, 72 k-points, cell with vacuum) on 16 vCPUs (Intel Xeon), summing to 5.7 min.", "Together these used 5.3 vCPU-hours.", "These runs were for 5 cuts of its faces together."]}}